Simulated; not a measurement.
{"formula": "Rb3Sr2PuO6", "space_group": "C2/m", "property": "electric field gradients and quadrupole couplings", "method": {"name": "r²SCAN+U (U = 1 eV on Pu)", "program": "dft", "known_error": "In our tests on 74 crystals, none a known magnet or with a U, 83 quadrupole couplings lay typically 10% from the measured ones, but small ones can be far off, and in four salts with nearly degenerate d orbitals Fe's Mössbauer splittings were mostly 1.6 to 3 times too large."}, "notes": ["The gradients are for atoms at rest. Vzz is the tensor's principal value of largest size. A coupling is the size of eQVzz/h, for the isotope's tabulated quadrupole moment Q (Stone, IAEA, INDC(NDS)-0833, 2021). A site's number counts its element's sites in the structure's order.", "Spin–orbit coupling is left out, which can move the gradients at and beside Pu. In our tests it moved some heavy elements' by next to nothing, and Bi's in Bi₂Se₃ by over half.", "The gradients are those of the magnetic state, whose order, uneven filling of the orbitals or slight distortion can give a site a gradient or an asymmetry that the structure's symmetry forbids. Where it makes a site's atoms differ, the largest is given. An NQR line leaves out the hyperfine field of that order, which would split it.", "The remaining notes are on the crystal's structure and ground state.", "r²SCAN+U can choose the wrong magnetic order, or give one to a crystal that really has none."], "caution": "The crystal's structure or ground state is in some doubt; see the notes after the results.", "structure": {"cell": {"a": 6.311, "b": 10.914, "c": 6.816, "beta": 107.95}, "sites": [["Rb", "2a", 0, 0, 0], ["Rb", "4g", 0, 0.3303, 0], ["Sr", "4h", 0, 0.1665, 0.5], ["Pu", "2d", 0, 0.5, 0.5], ["O", "4i", 0.272, 0, 0.6845], ["O", "8j", 0.206, 0.3551, 0.6827]], "relaxed_in": "r²SCAN+U (U = 1 eV on Pu)", "starting_structure": "a calculated one from the Alexandria database"}, "values": {"sites": {"Rb1": {"Vzz_1e21_V_per_m2": -12.9, "asymmetry": 0.15, "Vzz_axis": "at 34° to its shortest bond (to O)", "isotope": "87Rb", "quadrupole_coupling_size_MHz": 41.7, "highest_NQR_line_MHz": 20.9}, "Rb2": {"Vzz_1e21_V_per_m2": -10.3, "asymmetry": 0.12, "Vzz_axis": "at 31° to its shortest bond (to O)", "isotope": "87Rb", "quadrupole_coupling_size_MHz": 33.2, "highest_NQR_line_MHz": 16.6}, "Sr": {"Vzz_1e21_V_per_m2": 8.77, "asymmetry": 0.04, "isotope": "87Sr", "quadrupole_coupling_size_MHz": 64.7, "highest_NQR_line_MHz": 10.8}, "Pu": {"Vzz_1e21_V_per_m2": null}, "O1": {"Vzz_1e21_V_per_m2": 3.12, "asymmetry": 0.07, "isotope": "17O", "quadrupole_coupling_size_MHz": 1.93, "highest_NQR_line_MHz": 0.579}, "O2": {"Vzz_1e21_V_per_m2": 3.15, "asymmetry": 0.07, "isotope": "17O", "quadrupole_coupling_size_MHz": 1.95, "highest_NQR_line_MHz": 0.584}}}, "ground_state": {"method": "r²SCAN+U", "program": "dft", "energy_above_hull_meV_per_atom": 0, "magnetic_order": "ferromagnetic", "kind_of_order_is_decided_in_this_method": false}, "notes_on_the_results": {"notes": ["In 10²¹ V/m², Vzz comes out as +23.9 (asymmetry 0.04) at Pu. That isn't given as a value, since the f shell may be partly filled, and this calculation can't be relied on for which of its orbitals are filled.", "The remaining notes are on the crystal's structure and ground state.", "The ground state's moments on plutonium are the spins alone, without the orbital moments that spin–orbit coupling brings. The real moments on plutonium, and their order, may be quite different, or they may vanish.", "The magnetic order is undecided, since the lowest states are too close to rank with confidence.", "The gap depends on the order: in r²SCAN+U and on the same k-points, another state, with opposed spins and no net moment, has a gap that is 0.07 eV wider.", "The electrons with a U may settle in several states, and this is the lowest that a search found in this cell."]}, "run_times": {"this_property": ["r²SCAN+U single point with electric field gradients (12 atoms, 192 k-points, spin-polarised): 44 s on 16 vCPUs (Intel Xeon)."]}}